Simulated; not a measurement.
{"formula": "Sr2Au3GaGe4", "space_group": "P-4m2", "property": "plasma frequency and Fermi velocity", "method": {"name": "r²SCAN", "program": "The DFT code and BoltzTraP2 26.3.1", "known_error": "In our tests on 28 metals, its plasma frequencies missed the measured ones by 13% in the median and were mostly too high, most of all in the magnets Fe and FeSn, at 1.7 and 2.6 times the measured."}, "notes": ["BoltzTraP2 interpolated the bands from 1560 irreducible k-points. The sums over the Fermi surface are at 300 K, without spin–orbit coupling. The plasma frequency is Drude's, unscreened. All electrons are taken to have one mean free path λ, which isn't calculated. Correlations that make electrons heavier are left out."], "values": {"plasma_frequency_eV": 4.16, "rms_fermi_velocity_1e5_m_per_s": 7.39, "resistivity_times_mean_free_path_1e-16_ohm_m2": 22.1, "lowest_plasma_frequency_eV": 2.6, "highest_plasma_frequency_eV": 4.75, "resistivity_times_mean_free_path_along_best_axis_1e-16_ohm_m2": 17.5, "resistivity_times_mean_free_path_along_worst_axis_1e-16_ohm_m2": 46.8}, "structure": {"cell": {"a": 4.433, "c": 10.899}, "sites": [["Sr", "2g", 0, 0.5, 0.251], ["Au", "1a", 0, 0, 0], ["Au", "2g", 0, 0.5, 0.6327], ["Ga", "1b", 0.5, 0.5, 0], ["Ge", "1c", 0.5, 0.5, 0.5], ["Ge", "1d", 0, 0, 0.5], ["Ge", "2g", 0, 0.5, 0.8653]], "relaxed_in": "r²SCAN", "starting_structure": "a calculated one from the Alexandria database"}, "ground_state": {"method": "r²SCAN", "program": "dft", "energy_above_hull_meV_per_atom": 27, "magnetic_order": "none"}, "notes_on_the_results": {"notes": ["The plasma frequency is 4.75 eV in the ab plane and 2.60 along c, with a root mean square of 4.16. On their own k-mesh, these sums have 0.26 states per eV and atom at the Fermi level.", "The resistivity times λ is 17.5 × 10⁻¹⁶ Ω m² in the ab plane and 46.8 along c, with a harmonic mean of 22.1."]}, "run_times": {"this_property": ["r²SCAN single point with band energies (10 atoms, 200 k-points, bands at 50 k-points): 34 s on 4 vCPUs (AMD EPYC).", "r²SCAN single point with band energies, 9 runs (10 atoms, 200 k-points): from 13 s (bands at 105 k-points) to 49 s (bands at 320 k-points) on 16 vCPUs (AMD EPYC), summing to 5.5 min.", "BoltzTraP2, band interpolation and Boltzmann transport, 5 runs (10 atoms): from 4 s (4 bands, 50 irreducible k-points) to 18 s (5 bands, 1,560 irreducible k-points) on 4 vCPUs (AMD EPYC), summing to 40 s.", "Together these used 93 vCPU-minutes."]}}